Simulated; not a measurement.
{"formula": "La3CoAlS7", "space_group": "P6_3", "property": "phonon spectrum", "method": {"name": "harmonic phonons by finite displacements in r²SCAN", "program": "The DFT code for the forces and phonopy 4.13 for the interpolation, with our own scripts for the force constants and sums", "known_error": "In our tests of r²SCAN on magnetic insulators, mostly with a U, the highest optical frequency at Γ, without any longitudinal shift, was typically 1% from the measured one and at worst 35% (17 crystals), and the entropy, which lacks the spins' part, up to 22% too low (4)."}, "notes": ["The force constants are from frozen waves at 4 distinct wavevectors, on a superlattice that is at least 12 Å across.", "Its magnetic state has less symmetry than its space group, as has any distortion that comes with it, which can split modes, and where it makes two kinds of one named point, the softer is listed.", "The LO–TO splitting is from Born charges and ε∞ found by perturbation theory with PBEsol+U, on the crystal as relaxed in PBEsol+U, with a U of 3.32 eV on Co, so the longitudinal modes and the highest frequency are less sure than the rest.", "The optical frequencies at Γ are without the shift of the longitudinal modes.", "The sums over the modes are given whether or not the crystal survives to each temperature, and leave out anharmonicity, thermal expansion and the spins' part.", "An instability between the calculated wavevectors could be missed, as could a weak one to a uniform strain.", "The Debye temperature is that of a Debye spectrum with the same mean frequency, and can lie far from the usual one, which rests on the sound waves.", "The dispersion's lines are in the reciprocal axes of the conventional cell, and run from Γ up to the wave that doubles the primitive cell. A point with * is interpolated, which is least sure for the lowest branches, and can make a real mode imaginary. At ζ = 0 the longitudinal modes have their shift for that direction. The moments make some equivalent directions unlike. Each line is only one of those, and its indices don't say which.", "The remaining notes are on the crystal's structure and ground state.", "r²SCAN can choose the wrong magnetic order, or give one to a crystal that really has none."], "caution": "The crystal's structure or ground state is in some doubt; see the notes after the results.", "values": {"has_imaginary_modes": false, "highest_frequency_cm-1": 490, "optical_frequencies_at_gamma_cm-1": [51, 71, 73, 73, 74, 74, 81, 81, 81, 90, 95, 95, 99, 99, 113, 113, 114, 114, 132, 134, 141, 141, 147, 147, 155, 159, 159, 161, 172, 177, 177, 177, 189, 189, 193, 194, 195, 195, 206, 206, 214, 214, 220, 220, 224, 224, 224, 237, 252, 252, 253, 259, 259, 259, 259, 273, 281, 282, 282, 292, 292, 353, 354, 425, 425, 441, 441, 472, 477], "highest_longitudinal_frequency_at_gamma_cm-1": 487, "frequencies_at_zone_boundary_cm-1": {"M": [41, 45, 48, 49, 67, 69, 70, 77, 79, 81, 82, 88, 88, 91, 95, 100, 102, 104, 104, 109, 114, 130, 135, 137, 142, 150, 150, 157, 160, 164, 164, 170, 172, 179, 184, 186, 189, 193, 196, 197, 201, 205, 213, 215, 218, 219, 220, 224, 226, 227, 231, 250, 252, 255, 258, 263, 264, 269, 271, 284, 290, 292, 294, 299, 353, 354, 426, 437, 442, 446, 473, 475], "A": [48, 48, 51, 51, 65, 65, 69, 69, 72, 72, 94, 94, 94, 95, 99, 99, 105, 113, 113, 114, 114, 116, 129, 133, 143, 143, 149, 149, 172, 172, 176, 176, 178, 178, 188, 188, 190, 190, 192, 194, 201, 201, 205, 205, 217, 219, 225, 225, 231, 231, 241, 243, 249, 249, 258, 258, 261, 267, 276, 276, 283, 283, 292, 292, 358, 358, 432, 432, 434, 434, 489, 489], "L": [50, 51, 59, 59, 66, 67, 70, 70, 78, 79, 82, 82, 92, 95, 99, 105, 107, 109, 110, 112, 116, 118, 125, 130, 146, 146, 149, 149, 172, 173, 176, 177, 181, 182, 183, 184, 188, 189, 192, 192, 201, 205, 206, 208, 212, 213, 227, 227, 231, 231, 238, 240, 251, 251, 256, 258, 261, 265, 273, 274, 286, 287, 293, 294, 358, 358, 433, 434, 434, 435, 487, 488]}, "dispersion_cm-1": {"(ζ, 0, 0)": {"ζ = 0": [0, 0, 0, 51, 71, 73, 73, 74, 74, 81, 81, 81, 90, 95, 95, 99, 99, 113, 113, 114, 114, 132, 134, 141, 147, 147, 148, 155, 159, 161, 171, 172, 177, 177, 178, 189, 189, 193, 194, 195, 200, 206, 214, 214, 219, 220, 220, 224, 224, 226, 237, 252, 252, 253, 259, 259, 259, 273, 281, 282, 282, 289, 292, 298, 353, 354, 425, 441, 441, 442, 472, 477], "ζ = 1/4*": [26, 26, 41, 54, 65, 70, 71, 74, 76, 78, 81, 86, 90, 94, 97, 98, 100, 108, 109, 114, 115, 131, 133, 141, 144, 149, 150, 156, 159, 161, 168, 171, 174, 178, 183, 187, 188, 194, 194, 196, 201, 205, 214, 215, 218, 219, 221, 224, 225, 228, 233, 250, 253, 255, 257, 261, 262, 272, 274, 283, 288, 291, 293, 298, 353, 354, 426, 438, 442, 445, 472, 476], "ζ = 1/2": [41, 45, 48, 49, 67, 69, 70, 77, 79, 81, 82, 88, 88, 91, 95, 100, 102, 104, 104, 109, 114, 130, 135, 137, 142, 150, 150, 157, 160, 164, 164, 170, 172, 179, 184, 186, 189, 193, 196, 197, 201, 205, 213, 215, 218, 219, 220, 224, 226, 227, 231, 250, 252, 255, 258, 263, 264, 269, 271, 284, 290, 292, 294, 299, 353, 354, 426, 437, 442, 446, 473, 475]}, "(ζ, ζ, 0)": {"ζ = 0": [0, 0, 0, 51, 71, 73, 73, 74, 74, 81, 81, 81, 90, 95, 95, 99, 99, 113, 113, 114, 114, 132, 134, 141, 147, 147, 148, 155, 159, 161, 171, 172, 177, 177, 178, 189, 189, 193, 194, 195, 200, 206, 214, 214, 219, 220, 220, 224, 224, 226, 237, 252, 252, 253, 259, 259, 259, 273, 281, 282, 282, 289, 292, 298, 353, 354, 425, 441, 441, 442, 472, 477], "ζ = 1/3*": [43, 52, 54, 54, 59, 59, 73, 75, 75, 85, 86, 88, 92, 93, 93, 98, 100, 101, 107, 109, 115, 130, 134, 135, 145, 147, 148, 161, 161, 162, 165, 169, 170, 182, 184, 186, 188, 189, 197, 199, 202, 210, 212, 214, 217, 218, 223, 224, 225, 226, 228, 252, 253, 254, 258, 264, 264, 267, 270, 289, 289, 294, 294, 296, 353, 354, 426, 440, 440, 446, 474, 474], "ζ = 1/2": [41, 45, 48, 49, 67, 69, 70, 77, 79, 81, 82, 88, 88, 91, 95, 100, 102, 104, 104, 109, 114, 130, 135, 137, 142, 150, 150, 157, 160, 164, 164, 170, 172, 179, 184, 186, 189, 193, 196, 197, 201, 205, 213, 215, 218, 219, 220, 224, 226, 227, 231, 250, 252, 255, 258, 263, 264, 269, 271, 284, 290, 292, 294, 299, 353, 354, 426, 437, 442, 446, 473, 475]}, "(0, 0, ζ)": {"ζ = 0": [0, 0, 0, 52, 71, 73, 73, 74, 74, 81, 81, 81, 90, 95, 95, 99, 99, 113, 113, 114, 114, 134, 141, 141, 147, 147, 148, 159, 159, 161, 168, 177, 177, 177, 189, 189, 192, 193, 195, 195, 206, 206, 213, 214, 214, 220, 220, 224, 224, 224, 237, 252, 252, 253, 259, 259, 259, 263, 281, 282, 282, 284, 292, 292, 354, 354, 425, 425, 441, 441, 477, 487], "ζ = 1/4*": [35, 35, 56, 59, 60, 63, 64, 67, 79, 80, 81, 85, 90, 93, 96, 98, 99, 112, 113, 114, 116, 127, 143, 144, 145, 148, 150, 153, 161, 165, 166, 177, 179, 182, 188, 189, 189, 191, 192, 197, 202, 204, 207, 208, 218, 218, 220, 227, 228, 230, 234, 250, 251, 253, 254, 260, 260, 264, 278, 280, 281, 288, 290, 290, 356, 356, 427, 428, 438, 439, 482, 489], "ζ = 1/2": [48, 48, 51, 51, 65, 65, 69, 69, 72, 72, 94, 94, 94, 95, 99, 99, 105, 113, 113, 114, 114, 116, 129, 133, 143, 143, 149, 149, 172, 172, 176, 176, 178, 178, 188, 188, 190, 190, 192, 194, 201, 201, 205, 205, 217, 219, 225, 225, 231, 231, 241, 243, 249, 249, 258, 258, 261, 267, 276, 276, 283, 283, 292, 292, 358, 358, 432, 432, 434, 434, 489, 489]}}, "density_of_states": {"bin_width_cm-1": 25, "percent_of_modes": [0, 2, 8, 11, 8, 7, 7, 12, 10, 7, 9, 7, 0, 0, 3, 0, 0, 6, 0, 3]}, "mean_frequency_cm-1": 197, "mean_frequency_by_element_cm-1": {"La": 105, "Co": 127, "Al": 339, "S": 227}, "debye_temperature_of_the_mean_frequency_K": 379, "widest_gap_cm-1": 67, "branch_groups": [{"branches": 64, "range_cm-1": [0, 299], "kinetic_energy_percent": {"S": 59, "La": 28}}, {"branches": 2, "range_cm-1": [353, 358], "kinetic_energy_percent": {"S": 98}}, {"branches": 4, "range_cm-1": [425, 446], "kinetic_energy_percent": {"Al": 59, "S": 40}}, {"branches": 2, "range_cm-1": [472, 490], "kinetic_energy_percent": {"Al": 63, "S": 37}}], "zero_point_energy_meV_per_atom": 36.7, "vibrational_free_energy_meV_per_atom": {"50 K": 36, "100 K": 33, "200 K": 15, "298 K": -12, "600 K": -139, "1000 K": -366}, "vibrational_entropy_J_per_K_mol_atoms": {"50 K": 3.3, "100 K": 10.3, "200 K": 22.6, "298 K": 31.3, "600 K": 47.9, "1000 K": 60.4}, "isochoric_heat_capacity_J_per_K_mol_atoms": {"50 K": 6.4, "100 K": 14.1, "200 K": 20.7, "298 K": 22.8, "600 K": 24.4, "1000 K": 24.7}, "isochoric_specific_heat_at_298_K_J_per_g_K": 0.376, "mean_on_site_force_constant_N_per_m": {"La": 113, "Co": 65, "Al": 216, "S": 111}, "rms_displacement_along_one_axis_at_298_K_Å": {"La": 0.094, "Co": 0.111, "Al": 0.092, "S": 0.097}, "rms_displacement_along_one_axis_at_0_K_Å": {"La": 0.038, "Co": 0.051, "Al": 0.051, "S": 0.053}, "rms_displacement_by_axis_at_298_K_Å": {"La": {"c": 0.103, "perpendicular to c": 0.09}, "Co": {"c": 0.111, "perpendicular to c": 0.111}, "Al": {"c": 0.081, "perpendicular to c": 0.097}, "S": {"c": 0.098, "perpendicular to c": 0.096}}}, "structure": {"cell": {"a": 10.153, "c": 6.127}, "sites": [["La", "6c", 0.1438, 0.3742, 0], ["Co", "2a", 0, 0, 0.292], ["Al", "2b", "1/3", "2/3", 0.4225], ["S", "2b", "1/3", "2/3", 0.7845], ["S", "6c", 0.0891, 0.2271, 0.5612], ["S", "6c", 0.1003, 0.5792, 0.2786]], "relaxed_in": "r²SCAN", "starting_structure": "a calculated one from the Materials Project"}, "ground_state": {"method": "r²SCAN", "program": "dft", "energy_above_hull_meV_per_atom": 7, "magnetic_order": "antiferromagnetic"}, "notes_on_the_results": {"notes": ["The zone's boundary is listed only where a wave doubles the cell. The softest mode there has 77% of its kinetic energy on La and 20% on S, and moves the atoms mostly perpendicular to c. La moves furthest.", "The forces are those of its calculated antiferromagnetic order at 0 K.", "The remaining notes are on the crystal's structure and ground state.", "In its magnetic order, a distortion shifts atoms by up to 0.04 Å, which is averaged out in the structure that is given.", "Without a U, the gap in r²SCAN of a compound with moments on an open d shell can be several times too narrow."]}, "run_times": {"this_property": ["r²SCAN single point, 76 runs (48 atoms, 4×4×4 k-mesh, spin-polarised): 90 s to 9.1 min each on 16 vCPUs (AMD EPYC), summing to 5.9 h.", "r²SCAN single point, 144 runs (96 atoms, 32 k-points, spin-polarised): 3.4 to 11 min each on 32 vCPUs, summing to 12 h.", "PBEsol+U single point, 3 runs (48 atoms, spin-polarised): from 18 s (12 k-points) to 53 s (4×4×4 k-mesh) on 16 vCPUs (AMD EPYC), summing to 93 s.", "PBEsol+U search for the lowest filling of the orbitals (48 atoms, 3 k-points, spin-polarised, light settings): 6.2 min on 4 vCPUs (AMD EPYC).", "PBEsol+U relaxation (48 atoms, 12 k-points, spin-polarised, 7 steps): 49 s on 16 vCPUs (AMD EPYC).", "PBEsol+U single point with band energies, 2 runs (48 atoms, 4×4×4 k-mesh, bands at 14 k-points, spin-polarised): 82 s to 1.8 min each on 16 vCPUs (AMD EPYC).", "PBEsol+U DFPT permittivity and Born charges with their ground state (48 atoms, 3×3×3 k-mesh, 4×4×4 k-mesh for the field's response in a reduced basis, spin-polarised): 33 min on 32 vCPUs (Intel Xeon).", "phonopy, phonon spectrum and thermal properties from given force constants (24 atoms): 8 s on 4 vCPUs (AMD EPYC).", "phonopy, phonon density of states from given force constants (24 atoms): 5 s on 4 vCPUs (AMD EPYC).", "phonopy, phonon dispersion from given force constants (24 atoms): 2 s on 4 vCPUs (AMD EPYC).", "Together these used 482 vCPU-hours."]}}